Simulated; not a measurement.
{"formula": "Ba2CuTeO6", "space_group": "C2/m", "property": "the electronic and static permittivities, Born charges and optical vibrations at Γ", "method": {"name": "the dielectric response, starting from the crystal as relaxed in revPBE", "program": "our DFT code", "run_in": "revPBE", "as_run": ["Our DFT code calculated the response to a field and the vibrations at Γ by perturbation theory in revPBE, for the relaxed crystal, in its magnetic order and averaged over that order's domains."], "by_quantity": ["birefringence: revPBE, of the electrons alone, at long wavelengths; in size", "refractive index: revPBE, of the electrons alone, at long wavelengths"], "in_general": "Perturbation theory gives the electronic permittivity and, except in most magnets, the Born charges. Where it can't take the ground state's functional, another stands in. Harmonic vibrations give the ions' part. Against measurements, r²SCAN's electronic permittivity was typically 5% off (HSE06's 2%), at worst 31% high or 66% low, and the top frequency 3%. Across 120 crystals, r²SCAN's static permittivity was typically 4% off below 20, and 21% above. Our DFT code gives the electrons' response and force constants. A repeat uses VASP. Our own scripts take slopes where runs give only forces or Berry phases, impose symmetry and sum rules, find the modes, and apply Gonze and Lee's formulas.", "caveats": ["In our tests r²SCAN's ε∞ was 7% above measurement in GaAs, but 29% in Cu₂O, whose band edge has d states."]}, "notes": ["Our DFT code calculated the response to a field and the vibrations at Γ by perturbation theory in revPBE, for the relaxed crystal, in its magnetic order and averaged over that order's domains."], "caution": "Some of these results are doubtful; see the notes after them.", "structure": {"cell": {"a": 11.056, "b": 5.75, "c": 10.281, "beta": 104.75}, "sites": [["Ba", "4i", 0.1362, 0, 0.398], ["Ba", "4i", 0.2773, 0, 0.855], ["Cu", "4i", 0.4226, 0, 0.2127], ["Te", "2a", 0, 0, 0], ["Te", "2d", 0, 0.5, 0.5], ["O", "4i", 0.1452, 0, 0.1518], ["O", "4i", 0.3585, 0, 0.5846], ["O", "8j", 0.0898, 0.247, 0.9216], ["O", "8j", 0.0835, 0.2691, 0.6351]], "relaxed_in": "revPBE", "starting_structure": "a calculated one from the Open Quantum Materials Database"}, "values": {"electronic_permittivity": 5.43, "static_permittivity": 16.7, "refractive_index": 2.329, "birefringence": 0.526, "lowest_optical_vibration_at_Γ_in_cm⁻¹": 38, "highest_vibration_at_Γ_without_the_longitudinal_shift_in_cm⁻¹": 622, "highest_vibration_at_Γ_with_the_longitudinal_shift_in_cm⁻¹": 637}, "notes_on_the_results": {"notes": ["Electronic permittivity ε∞, with the ions held: 5.96 along b, and from 3.97 to 6.34 in the plane of a and c, with a mean of 5.43. Well below the gap and above the vibrations, the mean gives a refractive index of 2.329, and the birefringence is 0.526. In revPBE, whose gaps are usually too narrow, the least direct gap is only 0.85 eV, so the index and the figures that follow from it may be too large. In our tests r²SCAN's ε∞ was 7% above measurement in GaAs, but 29% in Cu₂O, whose band edge has d states.", "Born charges in e, as means over directions, with their range over an element's sites: Ba +2.84 to +2.85, Cu +1.66, Te +4.25 to +5.58, O −2.32 to −1.85.", "Static permittivity, with the ions free and the cell held: 18.7 along b, and from 13.7 to 17.5 in the plane of a and c, with a mean of 16.7. Of the 11.2 that the ions add to the mean, 2.01 comes from the vibration at 98 cm⁻¹ (kinetic energy 52% Ba, 21% Te and 19% O), 1.38 from that at 112 cm⁻¹ (44% Ba, 27% Cu, 16% O and 13% Te) and 1.18 from that at 81 cm⁻¹ (73% Ba and 12% Te). The polar vibrations' mean frequency, weighted by what each adds and taken over inverse squares, is 128 cm⁻¹. That leaves out those under 81 cm⁻¹, which together add only 0.08.", "Optical vibrations at Γ, without the longitudinal shift, run from 38 to 622 cm⁻¹, and number 57. The lowest one's kinetic energy is 58% Ba, 25% Te and 17% O, and the highest one's 99% O. With the field that a long polar wave brings, the highest frequency in any direction is 637 cm⁻¹, and that vibration's kinetic energy is 85% O and 15% Te."], "on_the_method": {"caveats": ["In revPBE, whose gaps are usually too narrow, the least direct gap is only 0.85 eV, so the index and the figures that follow from it may be too large."]}}, "run_times": {"this_calculation": ["Our DFT code, revPBE DFPT Γ-point phonons, permittivity and Born charges with their ground state (40 atoms, 45 k-points, 96-point k-mesh for the field's response in a reduced basis, spin-polarised): 5.7 h on 32 vCPUs (Intel Xeon)."]}}